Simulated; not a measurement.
{"formula": "RbPt2S3", "space_group": "R-3m", "property": "point defect", "of": {"defect": "Br on S's site"}, "method": {"name": "r²SCAN supercell at one k-point, searched from several starting structures in PBEsol, corrected for its size, and set against HSE06's band edges", "program": "VASP 6.6.1, with our DFT code for the band edges and the permittivity, and pydefect 0.10.1 for the correction"}, "notes": ["Charges from +1 to −1 were calculated, in a supercell of 48 atoms whose images lie 10.6 Å apart. There, at one mean-value k-point, away from Γ, VASP relaxed ten defect structures with PBEsol, and then, with r²SCAN, the best at each charge that the defect held. A relaxation stops, often at its first step in the second functional, once it is predicted to gain under 4 meV more in the first or 8 meV in the second, and that gain is counted. One that runs out of steps may have up to 50 meV left. The size correction (after Kumagai and Oba) uses a static permittivity of 5.3 to 12.5 by axis.", "Br₂ is taken as no richer than at 1000 K and 1 bar, and all else is at 0 K.", "Only the nearest neighbours are listed, so longer bonds may be left out.", "The remaining notes are on the crystal's structure and ground state.", "The gap in r²SCAN is typically 20 to 30% too narrow, by our tests.", "With spin–orbit coupling a gap in r²SCAN is usually too narrow, so it needn't be nearer the real one than the gap without."], "values": {"host_band_gap_eV": 2.17, "stable_charges": [1, 0, -1], "transition_levels": [{"charges": "+1/0", "above_valence_band_eV": 1.23, "below_conduction_band_eV": 0.94}, {"charges": "0/-1", "above_valence_band_eV": 1.86, "below_conduction_band_eV": 0.31}], "formation_energy_with_fermi_level_at_valence_band_top_eV": {"+1": 1.05, "0": 2.28, "-1": 4.14}, "formation_energy_with_fermi_level_in_mid_gap_eV": 2.14, "growth_for_these_energies": {"favours_the_defect": "most", "chemical_potentials_from_elements_at_0_K_eV": {"Br": -1.5, "S": -0.26}, "in_equilibrium_with": ["solid RbBr from the Materials Project", "solid PtS from the Materials Project"]}, "unpaired_electrons": {"+1": 0, "0": 1, "-1": 0}, "capture_of_a_carrier": {"charge_before": 0, "captures": "hole", "zero_phonon_line_eV": 1.23, "relaxation_energy_eV": 0.47, "mean_phonon_energy_meV": 23, "huang_rhys_factor": 20.3, "classical_barrier_to_nonradiative_capture_eV": 0.3, "emission_peak_if_radiative_eV": 0.75, "emission_width_at_300_K_eV": 0.38}}, "structure": {"cell": {"a": 7.096, "c": 20.192}, "sites": [["Rb", "6c", 0, 0, 0.194], ["Pt", "3a", 0, 0, 0], ["Pt", "9e", 0.5, 0, 0], ["S", "18h", 0.1628, 0.8372, 0.6086]], "relaxed_in": "r²SCAN", "starting_structure": "a calculated one from the Materials Cloud three-dimensional crystals database, as copied in the data set Massive Atomic Diversity"}, "ground_state": {"method": "r²SCAN", "program": "our DFT code", "energy_above_hull_meV_per_atom": 0, "magnetic_order": "none"}, "notes_on_the_results": {"notes": ["Aligned by the mean electrostatic potential, HSE06's valence-band top lies 0.49 eV below r²SCAN's, and its conduction-band bottom 0.25 eV above r²SCAN's, whose gap is 1.44 eV with the supercell's settings. These values leave out spin–orbit coupling, which narrows the ground state's gap by 0.10 eV. Unless it is said below, a deep level stays put while those edges move, so its depth changes by that edge's shift.", "At a charge of +1, it has 3 Pt at 2.54 to 2.67 Å, where S had 3 Pt at 2.34 to 2.40 Å, and lies 0.4 Å off the site. At a charge of 0, with one unpaired electron and 79% of the atoms' spin on one Pt and one S, it has 2 Pt at 2.53 Å, where S had 3 Pt at 2.34 to 2.40 Å (of which 1 Pt is now 3.09 Å away), and lies 0.7 Å off the site. At a charge of −1, it has 2 Pt at 2.55 Å, where S had 3 Pt at 2.34 to 2.40 Å (of which 1 Pt is now 3.25 Å away), and lies 0.9 Å off the site.", "At a charge of 0 the defect can capture a hole from the valence-band top, which frees 1.23 eV. The atoms then move, by 5.4 amu^½ Å in mass-weighted distance, and give 0.47 eV to phonons, so the emission peaks at 0.75 eV. Of that relaxation, 0.04 eV is the correction for the cell's size, mostly for the ions' polarisation beyond it. The motion and its forces are only those within the cell. By the forces that set off that motion, the phonons' mean energy is 23 meV, and so the Huang–Rhys factor is 20. That makes the band 0.25 eV wide at half its height in the cold, and 0.38 eV at 300 K. The two states' parabolas cross 0.30 eV up, which is the classical barrier to capture without light. Any error in HSE06's gap passes into these energies. Stiff modes rule the phonons' mean energy, so the Huang–Rhys factor is a lower bound. In our tests in GaN, this method's emission peaks were 0.15 to 0.9 eV too low."], "on_the_method": {"known_error": "Twenty donors' levels were 0.15 eV from measured ones on average, but the seven deeper than 0.1 eV were 0.4 off and the worst 1.4; formation energies were 0.5 eV off for Schottky and Frenkel pairs, nearly all in halides, and a like calculation of neutral oxygen vacancies was 0.8 eV off."}}, "run_times": {"this_property": ["Our DFT code, r²SCAN single point (12 atoms, 50 k-points): 7 s on 4 vCPUs (AMD EPYC).", "Our DFT code, HSE06 single point with band energies (12 atoms, 4×4×4 k-mesh, bands at 1 k-point): 53 s on 16 vCPUs (AMD EPYC).", "Our DFT code, r²SCAN single point with band energies (12 atoms, 4×4×4 k-mesh, bands at 4 k-points): 9 s on 4 vCPUs (AMD EPYC).", "Our DFT code, r²SCAN DFPT Γ-point phonons, permittivity and Born charges with their ground state (12 atoms, 108 k-points, further k-points of its own for the field's response): 54 s on 16 vCPUs (AMD EPYC).", "pydefect, finite-size charge corrections, 11 runs: 2 to 3 s each on 4 vCPUs (AMD EPYC), summing to 27 s.", "Its runs, timed or not, include those on the perfect crystal, and any on an element, but not those behind its hull of competing phases."]}}